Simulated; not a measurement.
{"formula": "RbInAl2Cl8", "space_group": "R-3", "property": "refractive index and optical absorption", "method": {"name": "r²SCAN+rVV10 by independent particles, moved to HSE06's gap, without excitons, local fields, phonons or spin–orbit coupling", "program": "dft", "known_error": "In our tests on 54 crystals with direct gaps over 1.2 eV, it missed the refractive index measured below the gap by 3% on average, while Abbe numbers were about a quarter too high, and absorption near the edge was often only half the measured."}, "notes": ["The onsets rest on HSE06's gap, which is too narrow in such halides, and leave out excitons, which lower a real edge and so take back part of that error. In our tests on five, that gap lay from 1.5 eV under the measured edge of absorption to 0.3 above it.", "Coordinates of k are in the reciprocal axes of the conventional cell.", "The remaining notes are on the crystal's structure and ground state.", "The gap of a halide in r²SCAN+rVV10 is typically 25 to 35% too narrow, by our tests."], "values": {"refractive_index_at_long_wavelengths": 1.71, "electronic_permittivity": 2.94, "refractive_index_at_589_nm": 1.75, "refractive_index_at_589_nm_by_polarisation": {"across c": 1.75, "along c": 1.74}, "birefringence_at_long_wavelengths": 0.006, "birefringence_at_589_nm": 0.006, "abbe_number": 32, "onset_of_direct_absorption_at_1_per_μm_eV": 5.14, "onset_above_band_gap_eV": 0.04, "onset_of_direct_absorption_at_10_per_μm_eV": 5.49, "direct_absorption_at_589_nm_per_μm": 0, "efficiency_of_an_ideal_solar_cell_0.5_μm_thick_by_direct_absorption_percent": 0.0}, "structure": {"cell": {"a": 6.683, "c": 26.832}, "sites": [["Rb", "3a", 0, 0, 0], ["In", "3b", 0, 0, 0.5], ["Al", "6c", 0, 0, 0.2585], ["Cl", "6c", 0, 0, 0.3383], ["Cl", "18f", 0.0012, 0.4073, 0.4351]], "relaxed_in": "r²SCAN+rVV10", "starting_structure": "a calculated one from the Alexandria database"}, "ground_state": {"method": "r²SCAN+rVV10", "program": "dft", "energy_above_hull_meV_per_atom": 9, "magnetic_order": "none"}, "notes_on_the_results": {"notes": ["Every transition is moved up by 0.63 eV, which makes the least direct gap 5.13 eV, as in HSE06. The band gap in HSE06 is 5.10 eV, and without phonons nothing is absorbed between the two.", "The transition across r²SCAN+rVV10's least direct gap, at the zone-boundary point k = (0, 0, 1.5), is allowed: its Kane energy 2|p|²/m is 1.78 eV, as a mean over polarisations (0.00 across c and 5.3 along c).", "Some polarisation reaches 1 per μm at 5.13 eV, and at 5.46 eV all of them do, a spread of 0.33 eV. By axis, it is first reached at 5.46 eV across c and 5.13 eV along c.", "Up to 12 eV, the mean ε₂, smoothed by 0.1 eV, has peaks of 4.9 at 5.8 eV, 2.1 at 7.6 eV, 3.3 at 9.2 eV and 4.4 at 10.8 eV."]}, "run_times": {"this_property": ["HSE06 single point with band energies (12 atoms, 25 k-points, bands at 4 k-points): 8 s on 16 vCPUs (AMD EPYC).", "r²SCAN+rVV10 single point with independent-particle optics (12 atoms, 81 k-points, 104 bands, k·p interpolation between the k-points): 48 s on 4 vCPUs (Intel Xeon).", "r²SCAN+rVV10 single point with independent-particle optics (12 atoms, 81 k-points, 1 k-point for the optics, 30 empty bands): 29 s on 4 vCPUs (AMD EPYC).", "Together these used 7.3 vCPU-minutes."]}}